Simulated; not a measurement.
{"material": "amorphous W₅₆Cu₃₉P₅", "nominal_atomic_percent": {"Cu": 39.0, "P": 5.0, "W": 56.0}, "how_its_cells_were_made": "The learned potential PET-MAD-S 1.6 cooled 6 melts of about 100 atoms (starting temperature 2700 to 3100 K) at 29 to 100 K/ps, with its pressure corrected to DFT's, to 45% of their starting temperature, and then to 300 K in a few ps. VASP, in r²SCAN at one k-point, without spin, then relaxed each glass's atoms and volume at 0 K. So fast a quench leaves more disorder than a real glass has, and the composition may really crystallise or unmix.", "cell": "Number 4 of 6. One cell's values scatter about the glass's.", "atoms_in_the_cell": {"Cu": 39, "P": 5, "W": 56}, "structure": {"method": "A learned potential's quench, relaxed in r²SCAN by VASP.", "cubic_cell_side_angstrom": 11.292, "positions_angstrom": {"Cu": [[6.16, 4.32, 2.12], [10.16, 1.47, 5.87], [10.58, 2.57, 1.68], [5.48, 10.11, 1.38], [2.66, 6.26, 9.87], [7.7, 1.14, 6.7], [4.04, 4.87, 8.3], [9.38, 1.45, 8.27], [0.13, 1.83, 10.68], [7.28, 2.12, 4.55], [1.59, 9.3, 1.4], [9.17, 0.5, 3.93], [0.35, 1.29, 8.26], [6.41, 7.87, 0.52], [0.3, 3.16, 6.78], [10.09, 7.37, 2.57], [5.0, 6.0, 0.64], [9.11, 2.95, 11.07], [5.34, 1.16, 5.44], [8.07, 9.32, 1.69], [5.97, 4.97, 9.67], [6.12, 8.87, 3.22], [8.9, 7.37, 0.38], [0.45, 5.93, 9.31], [10.57, 3.56, 9.03], [1.32, 8.31, 10.23], [7.04, 11.23, 3.13], [0.73, 0.45, 1.45], [8.45, 9.6, 10.66], [2.12, 10.56, 3.69], [11.27, 6.8, 0.43], [1.57, 9.22, 5.55], [3.78, 4.36, 10.78], [9.64, 5.33, 10.51], [4.63, 10.75, 3.77], [7.38, 5.42, 0.18], [3.27, 11.13, 1.64], [0.18, 1.28, 3.71], [10.96, 10.18, 3.13]], "P": [[6.81, 0.57, 0.93], [10.7, 8.47, 4.86], [0.18, 5.07, 5.33], [1.45, 2.72, 2.16], [3.3, 1.32, 4.43]], "W": [[8.12, 10.2, 8.22], [8.57, 9.09, 4.1], [6.08, 9.66, 9.98], [10.59, 9.4, 0.62], [1.15, 9.91, 7.96], [8.68, 8.12, 6.76], [5.79, 8.65, 7.32], [1.89, 5.15, 7.02], [3.65, 8.45, 2.56], [1.25, 7.75, 3.44], [9.74, 3.44, 4.11], [6.07, 3.36, 6.76], [3.63, 10.66, 6.38], [2.72, 5.9, 4.47], [4.99, 6.27, 3.27], [6.83, 10.23, 5.61], [7.12, 5.82, 7.31], [1.77, 3.32, 4.52], [2.98, 7.62, 7.34], [10.28, 10.27, 6.47], [3.41, 4.15, 2.11], [7.54, 0.89, 9.95], [9.66, 5.72, 7.92], [9.4, 6.18, 4.96], [5.11, 1.77, 2.31], [8.01, 2.47, 2.16], [1.94, 3.44, 9.16], [4.96, 7.18, 9.28], [4.88, 2.53, 9.18], [5.58, 0.34, 7.94], [4.8, 5.76, 6.08], [3.31, 2.73, 6.66], [10.18, 8.23, 9.08], [4.74, 3.55, 4.32], [4.15, 8.4, 5.07], [0.96, 4.35, 0.22], [1.92, 10.87, 10.62], [3.8, 8.65, 11.26], [2.79, 2.1, 0.2], [7.54, 6.72, 2.6], [9.23, 4.84, 1.99], [2.45, 6.49, 1.21], [1.33, 0.63, 6.01], [2.76, 1.01, 8.63], [0.52, 5.19, 2.74], [7.72, 3.4, 8.9], [4.66, 0.42, 10.81], [6.75, 7.38, 5.11], [8.84, 3.6, 6.58], [7.23, 4.72, 4.48], [3.65, 9.69, 8.89], [7.62, 7.42, 9.37], [0.23, 7.32, 6.84], [6.29, 2.9, 0.03], [9.29, 0.34, 0.99], [10.56, 10.77, 9.77]]}}, "density": {"method": "The volume that VASP's r²SCAN gave after the learned potential's quench.", "known_error": "Against 31 measured amorphous metals it was 3% high on average, and its root-mean-square error in a change was 9%.", "g_per_cm3": 14.9}, "resistivity": {"method": "Calculated by the Kubo–Greenwood formula, in r²SCAN without spin, by our plane-wave PAW DFT code, at 500 eV on a shifted 3×3×3 mesh. The formula's delta function is broadened to a half-width of 0.1 eV at 1/e of its height. The conductivity is averaged over the axes. The structure is VASP's relaxed one, with no thermal motion, so the temperature enters only by the Fermi function. Spin–orbit coupling, localisation beyond the cell, and a real sample's impurities, voids and surfaces are left out.", "known_error": "It narrowly missed our bar on 93 measured amorphous metals with under 40% of Mn, Fe and Co. It was about 10% low on average, and the root-mean-square error of the logarithm was 26% (32% among films), against 53% for one constant. By a split made afterwards, the 71 that are based on transition metals give 21% against 28%, with 83% of clearly different pairs in the right order, where our bar is 85%. All ten that measure over 300 µΩ cm came out at 0.4 to 0.7 of that. Only one of the 93 held nitrogen, and none was a boride or phosphide of an early transition metal.", "cautions": ["Some of these results are doubtful; see the notes after them."], "at_300_k_microohm_cm": 151.0, "at_other_broadenings_microohm_cm": {"0.05 eV": 156.0, "0.2 eV": 154.0, "0.4 eV": 155.0}, "notes_on_the_results": {"cautions": ["In this cell, Bragg reflections are stronger than in most of our glasses, and such partial order can lower the resistivity.", "Among the checked alloys that were calculated at 100 to 200 µΩ cm, one constant did as well as this method (22%), so a small difference from another such alloy may not be real."]}}, "density_of_states": {"method": "Our sums over the same levels, in r²SCAN without spin, by our plane-wave PAW DFT code, each broadened by exp(−x²/s²) with s = 0.15 eV, and counting both spins.", "known_error": "It wasn't checked against measurements. A measured Sommerfeld coefficient is larger than the bare one, by the electrons' coupling to vibrations and spins.", "at_the_fermi_level_per_ev_and_atom": 0.55}, "run_times": ["r²SCAN ground state and Kubo–Greenwood sums in our DFT code (100 atoms): 287 s on 16 vCPUs (AMD EPYC)."]}